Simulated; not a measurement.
{"formula": "CsCaPuF6", "space_group": "Imma", "property": "electric field gradients and quadrupole couplings", "method": {"name": "r²SCAN+U (U = 1 eV on Pu)", "program": "dft", "known_error": "In our tests on 74 crystals, none a known magnet or with a U, 83 quadrupole couplings lay typically 10% from the measured ones, but small ones can be far off, and in four salts with nearly degenerate d orbitals Fe's Mössbauer splittings were mostly 1.6 to 3 times too large."}, "notes": ["The gradients are for atoms at rest. Vzz is the tensor's principal value of largest size. A coupling is the size of eQVzz/h, for the isotope's tabulated quadrupole moment Q (Stone, IAEA, INDC(NDS)-0833, 2021). A site's number counts its element's sites in the structure's order.", "Spin–orbit coupling is left out, which can move the gradients at and beside Pu. In our tests it moved some heavy elements' by next to nothing, and Bi's in Bi₂Se₃ by over half.", "The gradients are those of the magnetic state, whose order, uneven filling of the orbitals or slight distortion can give a site a gradient or an asymmetry that the structure's symmetry forbids. Where it makes a site's atoms differ, the largest is given. An NQR line leaves out the hyperfine field of that order, which would split it.", "The remaining notes are on the crystal's structure and ground state.", "r²SCAN+U can choose the wrong magnetic order, or give one to a crystal that really has none."], "caution": "Some of these results are doubtful; see the notes after them.", "values": {"sites": {"Cs": {"Vzz_1e21_V_per_m2": -6.41, "asymmetry": 0.81, "isotope": "133Cs", "quadrupole_coupling_size_MHz": 0.531, "highest_NQR_line_MHz": 0.106}, "Ca": {"Vzz_1e21_V_per_m2": -3.44, "asymmetry": 0.36, "Vzz_axis": "at 15° to its shortest bond (to F)", "isotope": "43Ca", "quadrupole_coupling_size_MHz": 3.4, "highest_NQR_line_MHz": 0.718}, "Pu": {"Vzz_1e21_V_per_m2": null}, "F1": {"Vzz_1e21_V_per_m2": 0.51, "asymmetry": 0.57}, "F2": {"Vzz_1e21_V_per_m2": 1.41, "asymmetry": 0.25}, "F3": {"Vzz_1e21_V_per_m2": 1.8, "asymmetry": 0.4}}}, "structure": {"cell": {"a": 8.269, "b": 8.624, "c": 11.881}, "sites": [["Cs", "4e", 0, 0.25, 0.545], ["Ca", "4c", 0.25, 0.25, 0.25], ["Pu", "4a", 0, 0, 0], ["F", "4e", 0, 0.25, 0.3054], ["F", "4e", 0, 0.25, 0.9224], ["F", "16j", 0.2099, 0.073, 0.1115]], "relaxed_in": "r²SCAN+U (U = 1 eV on Pu)", "starting_structure": "a calculated one from the Alexandria database"}, "ground_state": {"method": "r²SCAN+U", "program": "dft", "energy_above_hull_meV_per_atom": 127, "magnetic_order": "ferromagnetic", "kind_of_order_is_decided_in_this_method": false}, "notes_on_the_results": {"notes": ["In 10²¹ V/m², Vzz comes out as −20.8 (asymmetry 0.65) at Pu. That isn't given as a value, since the f shell may be partly filled, and this calculation can't be relied on for which of its orbitals are filled.", "Where the asymmetry is near 1, Vzz's sign and axis say little.", "The remaining notes are on the crystal's structure and ground state.", "The ground state's moments on plutonium are the spins alone, without the orbital moments that spin–orbit coupling brings. The real moments on plutonium, and their order, may be quite different, or they may vanish.", "The magnetic order is undecided, since the lowest states are too close to rank with confidence.", "The electrons with a U may settle in several states, and this is the lowest that a search found in this cell."]}, "run_times": {"this_property": ["r²SCAN+U single point with electric field gradients (18 atoms, 128 k-points, spin-polarised): 75 s on 16 vCPUs (Intel Xeon)."]}}